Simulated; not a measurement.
{"formula": "MnTh2N4", "space_group": "I4/mmm", "property": "refractive index and optical absorption", "method": {"name": "r²SCAN by independent particles, moved to HSE06's gap, without excitons, local fields, phonons or spin–orbit coupling", "program": "dft", "known_error": "We have no test on magnets, and in our tests on 54 other crystals with direct gaps over 1.2 eV, it missed the refractive index measured below the gap by 3% on average."}, "notes": ["In a magnet one shift for all transitions is crude, and those within an ion's own shell, which colour many such crystals, are missing.", "HSE06 can hold up moments and open a false gap in a compound that is really a metal, as many with one d electron or a mixed valence are.", "The onsets share the error of HSE06's gap. In our tests on 44 magnetic insulators of 3d metals, HSE06 missed the measured gap, mostly an edge of absorption, by 0.7 eV on average, and was usually too wide.", "The remaining notes are on the crystal's structure and ground state.", "r²SCAN can choose the wrong magnetic order, or give one to a crystal that really has none."], "caution": "Some of these results are doubtful; see the notes after them.", "structure": {"cell": {"a": 3.81, "c": 12.493}, "sites": [["Mn", "2a", 0, 0, 0], ["Th", "4e", 0, 0, 0.3607], ["N", "4c", 0, 0.5, 0], ["N", "4e", 0, 0, 0.1713]], "relaxed_in": "r²SCAN", "starting_structure": "a guess, made by putting other elements into another crystal's structure, and relaxing or resizing it with learned potentials"}, "values": {"refractive_index_at_long_wavelengths": 3.58, "electronic_permittivity": 12.8, "refractive_index_at_589_nm": 3.7, "refractive_index_at_589_nm_by_polarisation": {"across c": 3.77, "along c": 3.61}, "birefringence_at_long_wavelengths": 0.096, "birefringence_at_589_nm": 0.253, "abbe_number": null, "onset_of_direct_absorption_at_1_per_μm_eV": 0.94, "onset_above_band_gap_eV": 0.38, "onset_of_direct_absorption_at_10_per_μm_eV": 1.34, "direct_absorption_at_589_nm_per_μm": 21, "efficiency_of_an_ideal_solar_cell_0.5_μm_thick_by_direct_absorption_percent": 13.2}, "ground_state": {"method": "r²SCAN", "program": "dft", "energy_above_hull_meV_per_atom": 0, "magnetic_order": "antiferromagnetic"}, "notes_on_the_results": {"notes": ["Every transition is moved up by 0.39 eV, which makes the least direct gap 0.79 eV, as in HSE06. The band gap in HSE06 is 0.56 eV, and without phonons nothing is absorbed between the two.", "The transition across r²SCAN's least direct gap is weak: its Kane energy 2|p|²/m is 0.43 eV, as a mean over polarisations (0.65 across c and 0.00 along c). That is summed over the 2 transitions within about 0.03 eV of the lowest. The first transition at that point whose mean Kane energy is 1 eV or more lies 0.85 eV higher.", "Some polarisation reaches 1 per μm at 0.84 eV, and at 1.19 eV all of them do, a spread of 0.36 eV. By axis, it is first reached at 0.84 eV across c and 1.19 eV along c.", "Up to 8 eV, the mean ε₂, smoothed by 0.1 eV, has peaks of 8.3 at 2.3 eV, 9.2 at 3.5 eV and 10 at 4.7 eV.", "Light of 589 nm lies above the direct gap, so the index there is the real part of a complex one, which we haven't tested and which can change fast with the wavelength. The mean index doesn't rise from 656 nm to 486, where it is 3.70 and 3.29, so it has no Abbe number.", "Sunlight (AM1.5G) offers 64.3 mA/cm² above the band gap of 0.56 eV, of which a film 500 nm thick on a mirror, with no reflection at its front, absorbs 49.3 by direct transitions. With only the radiative loss of a perfect absorber with that gap, a film's efficiency would be 13.2%.", "The order of its spins splits polarisations that the given structure makes alike, so the spread of the onsets is unsure, and the birefringence may owe something to that order.", "The remaining notes are on the crystal's structure and ground state.", "Calculated moments can open a gap as narrow as this crystal's in one that is really a metal, as r²SCAN's do in TaSe₂, though a real gap may also be wider."]}, "run_times": {"this_property": ["HSE06 single point with band energies, 3 runs (14 atoms, 36 k-points, spin-polarised): from 21 s (bands at 5 k-points) to 44 s (bands at 4 k-points) on 16 vCPUs (Intel Xeon), summing to 1.7 min.", "PBEsol+U single point, 6 runs (14 atoms, 3×3×3 k-mesh, spin-polarised): 7 to 16 s each on 4 vCPUs (Intel Xeon), summing to 69 s.", "PBEsol+U search for the lowest filling of the orbitals (14 atoms, 3×3×3 k-mesh, spin-polarised, light settings): 8 s on 4 vCPUs (Intel Xeon).", "r²SCAN single point with independent-particle optics (14 atoms, 200 k-points, 100-point k-mesh for the optics, 158 bands, k·p interpolation between the k-points, spin-polarised): 82 s on 16 vCPUs (Intel Xeon).", "r²SCAN single point with independent-particle optics (14 atoms, 200 k-points, 1 k-point for the optics, 75 empty bands, spin-polarised): 22 s on 16 vCPUs (Intel Xeon).", "Together these used 60 vCPU-minutes."]}}